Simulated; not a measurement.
{"formula": "Ba2PdAg", "space_group": "P2_1/m", "property": "plasma frequency and Fermi velocity", "method": {"name": "r²SCAN", "program": "The DFT code and BoltzTraP2 26.3.1", "known_error": "In our tests on 28 metals, its plasma frequencies missed the measured ones by 13% in the median and were mostly too high, most of all in the magnets Fe and FeSn, at 1.7 and 2.6 times the measured."}, "notes": ["BoltzTraP2 interpolated the bands from 588 irreducible k-points. The sums over the Fermi surface are at 300 K, without spin–orbit coupling. The plasma frequency is Drude's, unscreened. All electrons are taken to have one mean free path λ, which isn't calculated. Correlations that make electrons heavier are left out."], "caution": "The crystal's structure or ground state is in some doubt; see the notes after the results.", "values": {"plasma_frequency_eV": 3.43, "rms_fermi_velocity_1e5_m_per_s": 4.99, "resistivity_times_mean_free_path_1e-16_ohm_m2": 22.1, "lowest_plasma_frequency_eV": 3.11, "highest_plasma_frequency_eV": 3.76, "resistivity_times_mean_free_path_along_best_axis_1e-16_ohm_m2": 19.4, "resistivity_times_mean_free_path_along_worst_axis_1e-16_ohm_m2": 25.5}, "structure": {"cell": {"a": 6.588, "b": 4.778, "c": 9.062, "beta": 110.4}, "sites": [["Ba", "2e", 0.2228, 0.25, 0.4378], ["Ba", "2e", 0.2317, 0.25, 0.9255], ["Pd", "2e", 0.6312, 0.25, 0.2833], ["Ag", "2e", 0.6408, 0.25, 0.7833]], "relaxed_in": "r²SCAN", "starting_structure": "a calculated one from the Open Quantum Materials Database"}, "ground_state": {"method": "r²SCAN", "program": "dft", "energy_above_hull_meV_per_atom": 1, "magnetic_order": "none"}, "notes_on_the_results": {"notes": ["The plasma frequency is 3.76 eV along b, 3.37 at 5° from c and 3.11 at 5° from the normal to the bc plane, with a root mean square of 3.43. On their own k-mesh, these sums have 0.60 states per eV and atom at the Fermi level.", "The resistivity times λ is 19.4 × 10⁻¹⁶ Ω m² along b, 22.1 at 4° from c and 25.5 at 4° from the normal to the bc plane, with a harmonic mean of 22.1.", "The remaining notes are on the crystal's structure and ground state.", "Learned potentials relaxed some other structures of this formula and put them higher, and DFT didn't calculate them, so one may still be lower."]}, "run_times": {"this_property": ["r²SCAN single point with band energies, 5 runs (8 atoms, 160 k-points): from 13 s (bands at 84 k-points) to 26 s (bands at 320 k-points) on 16 vCPUs (AMD EPYC), summing to 99 s.", "BoltzTraP2, band interpolation and Boltzmann transport, 3 runs (8 atoms, 4 bands): from 3 s (84 irreducible k-points) to 4 s (588 irreducible k-points) on 4 vCPUs (AMD EPYC), summing to 11 s.", "Together these used 27 vCPU-minutes."]}}